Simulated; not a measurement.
{"formula": "Ti5O", "space_group": "C2/c", "property": "relaxed structure and formation energy", "method": {"name": "r²SCAN", "program": "dft", "known_error": "On alloys and other crystals with few anions or none in our tests, it missed measured formation enthalpies by 0.05 eV per atom and volumes by 1.5% on average. Its competing phases and elements may have used one too. Put on one zero, their energies agreed within 0.13 meV per atom in nine of ten, but about one magnetic run in fifty ended in another state."}, "notes": ["A learned potential took the relaxation's first steps, and DFT finished it. No distortion of lower symmetry was looked for, except any that an order of spins or orbitals brings, so the crystal may be unstable against one.", "The hull is built from a list of measured and predicted phases of these elements, in the same method. Most of those were relaxed by a learned potential and then loosely by DFT, which in a few left the potential's cell as it was.", "In our tests the cohesive energies of 22 transition metals missed by 0.4 eV per atom on average, and a compound carries its elements' errors in proportion.", "The states at the Fermi level are averaged over about 0.1 eV.", "A label such as Ti1 counts that element's sites, in the structure's order.", "The formation energy is relative to ω-Ti (lower in r²SCAN than its usual form) and O₂ molecules.", "Our list of phases has no other structure of this formula, so none was compared."], "structure": {"cell": {"a": 9.902, "b": 5.101, "c": 7.578, "beta": 111.22}, "sites": [["Ti", "4e", 0, 0.1592, 0.25], ["Ti", "8f", 0.1042, 0.3304, 0.9489], ["Ti", "8f", 0.2006, 0.1658, 0.6468], ["O", "4a", 0, 0, 0]], "relaxed_in": "r²SCAN", "before_relaxation": {"source": "a calculated one from the Alexandria database", "space_group": "C2/c", "cell": {"a": 9.947, "b": 5.107, "c": 7.612, "beta": 111.28}, "sites": [["Ti", "4e", 0, 0.161, 0.25], ["Ti", "8f", 0.1048, 0.331, 0.9489], ["Ti", "8f", 0.2009, 0.1678, 0.6469], ["O", "4a", 0, 0, 0]]}}, "values": {"formation_energy_eV_per_atom": -1.017, "energy_above_hull_meV_per_atom": 12, "cohesive_energy_eV_per_atom": 5.39, "band_gap_eV": 0.0, "states_at_fermi_level_per_eV_per_atom": 0.64, "unenhanced_sommerfeld_coefficient_mJ_per_K2_per_mol_of_atoms": 1.5, "density_g_per_cm3": 4.75, "volume_Å3_per_atom": 14.87, "magnetic_order": "none", "dimensions_of_bonding": 3, "is_polar": false, "nearest_neighbours_Å": {"Ti–O": 2.06}, "neighbours": {"Ti1": "2 O at 2.06 Å (134° apart) and 12 Ti at 2.90 to 3.00 Å", "Ti2": "1 O at 2.08 Å and 12 Ti at 2.83 to 3.00 Å", "Ti3": "1 O at 2.07 Å and 12 Ti at 2.86 to 2.97 Å", "O": "6 Ti (2 at 2.06, 2 at 2.07 and 2 at 2.08 Å) [OTi₆ octahedron]"}, "lowest_mixture_of_other_formulas": [{"formula": "Ti6O", "space_group": "P-31c", "share_of_atoms": 0.778, "formation_energy_eV_per_atom": -0.886, "structure_is_from": "the Materials Project"}, {"formula": "Ti3O", "space_group": "Cmmm", "share_of_atoms": 0.222, "formation_energy_eV_per_atom": -1.531, "structure_is_from": "our own calculations"}], "energy_above_that_mixture_meV_per_atom": 12}, "notes_on_the_results": {"notes": ["The Ti₃O in the mixture lies 6 meV per atom below a measured form, which is in space group P-31c (COD 1529954).", "The relaxed crystal is itself among the listed phases, one from Alexandria.", "No lower state came from starting with parallel or opposed spins."]}, "run_times": {"relaxation_and_ground_state": ["The learned potential PET-MAD, first guess at the structure, which DFT may not use (12 atoms): 15 s on 4 vCPUs (Intel Xeon).", "r²SCAN single point, 2 runs (12 atoms): 13 s (192 k-points, light settings) and 24 s (72 k-points, spin-polarised) on 4 vCPUs (AMD EPYC).", "r²SCAN single point, 10 runs: from 9 s to 23 s (both of those: 12 atoms, 192 k-points, spin-polarised, light settings) on 16 vCPUs, summing to 2.6 min.", "r²SCAN relaxation (12 atoms, 240 k-points, 5 steps): 13 s on 16 vCPUs (AMD EPYC).", "r²SCAN single point with band energies (12 atoms, 240 k-points, bands at 369 k-points): 17 s on 16 vCPUs (AMD EPYC).", "Together these used 53 vCPU-minutes."]}}